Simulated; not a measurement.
{"formula": "CsBiBe2Br8", "space_group": "R-3", "property": "effective masses", "method": {"name": "r²SCAN+rVV10 without spin–orbit coupling or phonons, as the bare bands' conductivity masses, averaged over each edge's carriers at 300 K", "program": "The DFT code and BoltzTraP2 26.3.1"}, "notes": ["A carrier's mass is the harmonic mean over directions.", "The distance to the next band is the least at one k-point, among the states within 0.1 eV of the edge.", "Spin–orbit coupling on its heavy atoms can change the masses markedly.", "Coordinates of k are in the reciprocal axes of the conventional cell.", "The remaining notes are on the crystal's structure and ground state.", "Without spin–orbit coupling, the gap in r²SCAN+rVV10 of a compound of Pb, Bi or Po can be far wider than the real one, as it is in PbTe and Bi₂Te₃.", "With spin–orbit coupling a gap in r²SCAN+rVV10 is usually too narrow, so it needn't be nearer the real one than the gap without."], "caution": "Some of these results are doubtful; see the notes after them.", "structure": {"cell": {"a": 6.581, "c": 28.92}, "sites": [["Cs", "3a", 0, 0, 0], ["Bi", "3b", 0, 0, 0.5], ["Be", "6c", 0, 0, 0.2513], ["Br", "6c", 0, 0, 0.3237], ["Br", "18f", 0.0179, 0.3267, 0.7752]], "relaxed_in": "r²SCAN+rVV10", "starting_structure": "a calculated one from the Alexandria database"}, "values": {"electron_mass_mₑ": 3.0, "electron_masses_by_direction_mₑ": {"in the ab plane": 2.4, "along c": 5.7}, "electron_density_of_states_mass_mₑ": 5.2, "effective_density_of_conduction_states_at_300_K_per_cm3": 3e+20, "conduction_bottom_at": "zone-boundary point k = (0.5, 0, 0.5)", "distance_to_the_next_conduction_band_eV": 0.0, "hole_mass_mₑ": 5.7, "hole_masses_by_direction_mₑ": {"in the ab plane": 6.5, "along c": 4.5}, "hole_density_of_states_mass_mₑ": 12, "effective_density_of_valence_states_at_300_K_per_cm3": 1.1e+21, "valence_top_at": "near k = (0.24, 0.31, 0.7)", "distance_to_the_next_valence_band_eV": 0.0}, "ground_state": {"method": "r²SCAN+rVV10", "program": "dft", "energy_above_hull_meV_per_atom": 26, "magnetic_order": "none"}, "notes_on_the_results": {"notes": ["The remaining notes are on the crystal's structure and ground state.", "The crystal's relaxation moved far from the starting structure."], "on_the_method": {"known_error": "We have no test on bands as narrow as its holes', whose masses depend strongly on the functional, and whose real carriers often hop as small polarons."}}, "run_times": {"this_property": ["r²SCAN+rVV10 single point with band energies, 5 runs (12 atoms, 32 k-points): from 7 s (bands at 35 k-points) to 21 s (bands at 320 k-points) on 16 vCPUs (Intel Xeon), summing to 74 s.", "r²SCAN+rVV10 single point with band energies (12 atoms, 32 k-points, bands at 1 k-point): 10 s on 4 vCPUs (Intel Xeon).", "BoltzTraP2, band interpolation and Boltzmann transport (12 atoms, 6 bands, 469 irreducible k-points): 7 s on 4 vCPUs (AMD EPYC).", "Together these used 21 vCPU-minutes."]}}